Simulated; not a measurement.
{"formula": "C10H8I2N2Zn", "space_group": "C2/c", "property": "spin–orbit splittings at the band edges", "method": {"name": "r²SCAN with spin–orbit coupling", "program": "dft", "known_error": "In our tests on 11 semiconductors with no atom heavier than tellurium, r²SCAN's split-off energies were typically 5% under the measured ones (in Carrier and Wei, arXiv:cond-mat/0403409), while its gaps are usually too narrow, and its spin splittings have had only one test against measurement (Sakano et al., arXiv:1205.3005)."}, "notes": ["The bands, and so the gap, were made self-consistent with spin–orbit coupling, with no atom moved.", "The crystal has an inversion, which with time reversal keeps every level twofold, so no band's spins are split.", "Coordinates of k are in the reciprocal axes of the conventional cell.", "The remaining notes are on the crystal's structure and ground state.", "In a crystal of molecules, the gap in r²SCAN+rVV10 was typically 35 to 45% narrower than by G₀W₀ in our tests.", "With spin–orbit coupling a gap in r²SCAN+rVV10 is usually too narrow, so it needn't be nearer the real one than the gap without."], "values": {"r²SCAN_gap_without_the_coupling_eV": 2.6, "r²SCAN_gap_with_the_coupling_eV": 2.41, "valence_top_at": "zone-boundary point k = (1, 0, −1)", "conduction_bottom_at": "Γ", "valence_spin_splitting_meV": 0, "valence_spin_splitting_coefficient_α_eV_Å": 0, "conduction_spin_splitting_meV": 0, "conduction_spin_splitting_coefficient_α_eV_Å": 0}, "structure": {"cell": {"a": 15.704, "b": 8.179, "c": 12.808, "beta": 129.44}, "sites": [["N", "8f", 0.0567, 0.1548, 0.206], ["H", "8f", 0.0445, 0.2546, 0.7156], ["H", "8f", 0.1297, 0.2904, 0.1464], ["H", "8f", 0.1488, 0.2317, 0.6313], ["H", "8f", 0.1952, 0.0466, 0.0982], ["Zn", "4e", 0, 0.3433, 0.25], ["C", "8f", 0.0319, 0.0062, 0.2257], ["C", "8f", 0.0649, 0.1356, 0.7003], ["C", "8f", 0.1138, 0.1674, 0.1618], ["C", "8f", 0.1239, 0.1223, 0.6538], ["C", "8f", 0.1493, 0.0314, 0.1345], ["I", "8f", 0.1512, 0.5003, 0.4618]], "relaxed_in": "r²SCAN+rVV10", "starting_structure": "a measured one from the Crystallography Open Database"}, "ground_state": {"method": "r²SCAN+rVV10", "program": "dft", "energy_above_hull_meV_per_atom": 187, "magnetic_order": "none"}, "notes_on_the_results": {"notes": ["Without the coupling, neither edge is a threefold level that lies clear of the other bands, so no split-off energy is given."]}, "run_times": {"this_property": ["r²SCAN single point, 2 runs (46 atoms): 9 s (18 k-points) and 20 s (60 k-points) on 16 vCPUs (Intel Xeon).", "r²SCAN single point with band energies, 3 runs (46 atoms, 18 k-points): from 11 s (bands at 11 k-points) to 24 s (bands at 60 k-points) on 16 vCPUs (Intel Xeon), summing to 50 s.", "r²SCAN+SOC single point with band energies (46 atoms, 18 k-points, with a search for the band edges over many further k-points): 46 s on 16 vCPUs (Intel Xeon).", "Together these used 33 vCPU-minutes."]}}